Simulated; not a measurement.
{"fragment": "CH3C(CH)NCHCHN", "formula": "C5H6N2", "face": "NiAl(110)", "about": "Part of a network of reactions for the thermal atomic layer deposition of NiAl on itself. The slab was cut from the crystal at rev-vdW-DF2's lattice (a = 2.881 Å), and is 6.2 Å thick, with its lowest 50% of atoms held and Al and Ni outermost. In rev-vdW-DF2 it had the lowest surface energy of 8 endings of 5 low-index faces that aren't polar, each in its smallest cell, at chemical potentials midway between those of the film's equilibria with its two neighbouring solids. In rev-vdW-DF2's tests of this slab with Cl, CO and an adatom, a finer k-mesh than the energies' moved an energy of adsorption by up to 0.02 eV (1.2%), a wider cell (where the site was the same) by 0.01 eV (1.1%), and more held layers by 0.04 eV (2.9%), where the percentages are of those energies' mean size.", "method": "Plane-wave PAW DFT. rev-vdW-DF2 made the structures and vibrations, from starts that learned potentials proposed, and r²SCAN+rVV10, optB88-vdW and RPBE are single points on those structures. optB88-vdW is close kin to rev-vdW-DF2, so their agreement shows little, and RPBE has no dispersion, so it binds large fragments too weakly. A star marks what is adsorbed. Each fragment is alone in its cell on a clean face, where a film that grows is crowded and rough. Energies are electronic, with no zero-point energy unless they say so. The slab is Al32Ni32, with its lowest 32 atoms held, in a cell of 0.94 nm² by 25 Å, with a dipole correction. Its k-mesh is 2×2 shifted for structures and 3×3 for energies, which are extrapolated from a Gaussian smearing of 0.2 eV. Each energy had a search for lower electronic states. rev-vdW-DF2's also tested for a magnet, and the other methods have spin only where it found one. Free molecules and solids were relaxed in rev-vdW-DF2 too, in cells and meshes of their own, and each method has one cutoff for them and the slab. Atoms count as bonded within 1.22 times the sum of their covalent radii plus 0.1 Å, and hollows of different stacking aren't told apart. Wavenumbers are with the slab held still, so by the reduced mass the stretch of a bond to one of its atoms is too low, by up to about half where that atom is much the lighter.", "search": "The learned potential PET-MAD relaxed 112 starts, which were made by docking it at random sites. It then tried 96 changes to the lowest. Another learned potential relaxed 144 more starts. DFT relaxed 3 of the proposed structures.", "known_errors": ["Against 9 binding energies of H, O and small molecules on Ru, Rh and Ir, derived from measurements, the mean absolute error was 0.33 eV (29% of the mean size) in rev-vdW-DF2, 0.49 (43%) in r²SCAN+rVV10, 0.33 (29%) in optB88-vdW and 0.29 (25%) in RPBE. In rev-vdW-DF2, all of them were too strong. RPBE's error is mostly that of NH₃ and two alkanes, which it binds too weakly or not at all. In rev-vdW-DF2, 7 differences between them of over 0.2 eV (0.61 on average) were 25% off, and 100% had the right sign. So rev-vdW-DF2 missed our pass mark (0.2 eV and 25%, with differences under 50% off and 85% right in sign). Trends between faces are barely tested. No measured case had a halogen, a precursor or a large ligand, or was on Mo or a compound.", "A random 75 early fragments were searched again, about three times as hard and from another seed. In rev-vdW-DF2 that found a state over 0.1 eV lower (3% of a mean formation energy) in 6 of them, by at most 0.8 eV. The larger ones among them had had about 50 to 65 starts on PET-MAD, where later ones have 112."], "first_starts_that_became_something_else_on_PET-MAD": {"cyclo[C(CH3)CHNCHCHN]*": 5, "CH3C(CH)NCHCN* + H*": 3, "cyclo[CH(NC(CH)(CH3))CHN]*": 2, "cyclo[C(CH)(CH3)NCHCHN]*": 1, "others": 2}, "formation_energy_eV": {"reaction": "5 CH4(g) + 2 NH3(g) → CH3C(CH)NCHCHN* + 10 H2(g)", "rev-vdW-DF2": 5.61, "r²SCAN+rVV10": 6.3, "optB88-vdW": 5.47, "RPBE": 7.96, "range": "2.49 eV, 39% of their mean size (0.83 eV without RPBE)", "signs": "agree"}, "in_rev-vdW-DF2": {"bonded": "C to 1 Al and 2 Ni; N to 1 Al; N to 2 Al and 2 Ni", "bonds_to_the_slab_Å": {"C1–Ni(s)": [2.06, 2.07], "C1–Al(s)": [2.25], "N8–Al(s)": [1.93], "N13–Al(s)": [1.94, 2.19], "N13–Ni(s)": [2.04, 2.04]}, "own_bonds_Å": {"C1–C3": 1.41, "C3–C4": 1.5, "C3–N8": 1.35, "N8–C9": 1.37, "C9–C11": 1.37, "C11–N13": 1.39}, "bader_charge_e": -2.24, "bader_charges_e": {"C1": -0.58, "C3": 0.49, "C4": 0.02, "N8": -1.44, "C9": 0.4, "C11": 0.37, "N13": -1.59}, "work_function_eV": {"clean": 4.89, "with_it": 3.83}, "d_band_centre_of_the_bonded_atoms_when_clean_eV": -1.53, "largest_move_of_a_slab_atom_Å": 0.32, "poses_and_their_eV_above_it_on_the_structures_mesh": [["C to 1 Al and 2 Ni; N to 1 Al; N to 2 Al and 2 Ni", 0.0], ["C to 1 Al and 1 Ni; N to 1 Al; N to 2 Al and 1 Ni", 0.07], ["C to 1 Al and 2 Ni; C to 1 Ni; N to 1 Al; N to 2 Al and 1 Ni", 0.19]], "structure_Å": "C1 0.00 0.00 1.41; H2 -0.79 0.56 1.96; C3 0.84 -0.57 2.40; C4 0.59 -0.36 3.86; H5 0.42 -1.32 4.37; H6 -0.29 0.28 4.02; H7 1.46 0.12 4.34; N8 1.90 -1.33 2.02; C9 2.78 -1.94 2.85; H10 2.69 -1.86 3.94; C11 3.80 -2.66 2.27; H12 4.54 -3.17 2.90; N13 3.90 -2.75 0.89; Al(s) -1.37 0.98 -0.07; Ni(s) 1.11 0.85 -0.11; Ni(s) -0.42 -1.32 -0.11; Al(s) 2.22 -1.57 0.13; Al(s) 5.31 -3.75 0.01; Ni(s) 4.69 -1.17 -0.12; Ni(s) 2.67 -4.02 -0.11"}, "run_times": ["a search for a fragment's poses with the learned potential PET-MAD (77 atoms): 913 s on 16 vCPUs (AMD EPYC).", "relaxations with a learned potential, and not DFT (77 atoms): 27 s on one shared H100.", "rev-vdW-DF2 relaxation of a slab, 4 runs (64 to 77 atoms): 23 to 92 s each on 16 vCPUs (AMD EPYC).", "rev-vdW-DF2 single point on a slab, with a search for lower electronic states, 4 runs (64 to 77 atoms): 12 to 294 s each on 16 vCPUs (AMD EPYC).", "r²SCAN+rVV10 single point on a slab, with a search for lower electronic states, 2 runs (64 to 77 atoms): 68 to 143 s each on 16 vCPUs (AMD EPYC).", "optB88-vdW single point on a slab, with a search for lower electronic states, 2 runs (64 to 77 atoms): 25 to 43 s each on 16 vCPUs (AMD EPYC).", "RPBE single point on a slab, with a search for lower electronic states, 2 runs (64 to 77 atoms): 17 to 53 s each on 16 vCPUs (AMD EPYC).", "rev-vdW-DF2 force constants of an adsorbate by finite differences in the DFT code, 3 runs (77 atoms): 328 to 408 s each on 16 vCPUs (AMD EPYC)."]}